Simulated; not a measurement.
{"material": "amorphous SiO₂/largely crystalline HfO₂ with an oxide layer of 50% Eu and 50% Rb", "family": "dipole layers between amorphous silica and largely crystalline hafnia", "design": {"dopant": "Eu", "codopant": "Rb", "share": 50}, "added_cations_1e14_per_cm2": {"Eu": 3.63, "Rb": 3.63}, "method": "Learned potentials made this structure. NEP89 quenched the two films, and PET-MAD relaxed them, and then, with every mass set to 25 u, melted the middle of the stack at 5000 K, held it at 3200 K for 4.5 ps, cooled it to 1400 K in 9 ps and then to 100 K, and relaxed it. r²SCAN in VASP at 420 eV (PAW, Γ point, dipole correction) then relaxed it for up to 12 steps, towards 0.12 eV/Å. Atoms tagged 0 stayed where the potentials put them, and those tagged 2 moved as one body. A threshold shift is the vacuum step of a blank, which is the same stack with a layer of HfO₂, less this stack's. The learned potential is poor for open 4f shells, so it melted Y in place of Eu, and only the DFT relaxation tells the two apart. There Eu is trivalent, with its 4f electrons held in the core, so their levels are left out of the gap. Our DFT code has no PAW file of Eu, Gd or Yb with 4f in the core, so VASP calculated these cells. The undoped ones are our DFT code's.", "check_against_measurements": "This method missed its check: for six elements, differences between mean shifts were 0.32 V off, where 0.25 was allowed and predicting no change gives 0.44. That supports a large change's direction, and not its size. The other quantities are unchecked. No measured shift was compared for Eu. No measured shift was compared for Rb.", "limits": "There is no silicon channel, gate metal or fixed charge, and the layer was put at the interface by hand. The potentials have no explicit long-range electrostatics. PET-MAD's energies favour large dipoles more than r²SCAN's do, so it probably exaggerates differences between layers. The slab's free faces can set its gap. The melt's height is fixed by an assumed volume for each oxide, which the added thickness mostly repeats.", "note": "This is one small glass. Its step scatters from glass to glass by 0.6 to 1.2 V, depending on the layer, so only the mean of many is a prediction. A state's shares are of its weight inside VASP's PAW spheres, and another division would give other shares.", "zero_of_the_shifts": "The blank only adds HfO₂ to HfO₂, which should shift nothing, yet its vacuum step lies 0.26 ± 0.05 V from that of the stack with no layer, for an unknown cause. So the zero of these shifts is unsure by about that much, and those from the blank were mostly more negative than the measured ones.", "threshold_shift_of_all_cells_V": {"mean": -1.35, "standard_error": 0.097, "cells": 124, "mean_from_the_stack_with_no_layer": -1.085}, "r2SCAN": {"vacuum_step_hafnia_less_silica_eV": -0.909, "slab_gap_eV": 3.674, "highest_filled_state_shares": {"O": 0.98, "Si": 0.02, "Hf": 0.0, "Rb": 0.0, "Eu": 0.0}, "lowest_empty_state_shares": {"O": 0.13, "Si": 0.0, "Hf": 0.87, "Rb": 0.0, "Eu": 0.0}, "threshold_shift_V": -0.781, "largest_force_left_eV_per_angstrom": 0.103, "dopants": {"Eu": {"effective_coordination_number": 5.8, "oxygen_bond_angstrom": 2.315, "share_of_its_oxygens_on_Si": 0.28, "share_of_its_oxygens_on_Hf": 0.72}, "Rb": {"effective_coordination_number": 5.37, "oxygen_bond_angstrom": 2.992, "share_of_its_oxygens_on_Si": 0.61, "share_of_its_oxygens_on_Hf": 0.39}}, "Si_O_Si_bridges": 45, "oxygens_on_one_Si": 6, "O_O_bonds": 0}, "structure_from_the_learned_potentials": {"cell_angstrom": [10.5, 10.5, 29.0], "elements": "O O O O O O O O O Si O O Si Si O Si Si Si O O O O O O O Si O O O O O Si O O O O O O O O O O Si Si Si O Si O O O Si O O O Si Si O O Si Si Si O Si O Si Si O O Si O Si Si O Hf O O O O O O O Hf Hf O O O Hf Hf O Hf O O O Hf Hf O Hf O O O Hf O O O O O O Hf O O O O Hf O O Hf O Hf Hf O O O O Hf O Hf O O O O O Hf O Hf Hf O Hf Hf O Hf O Hf O O Rb Eu Rb O O O O O Eu Rb Eu O O O Eu Rb", "tags": "1001000100101011101011011101100011011110001100100000001011101111101100002221211212211121211222111111121212112122211111221221121112222212212221221111111111111111", "positions_angstrom": [[1.511, 0.28, 14.323], [7.977, 2.748, 6.671], [0.426, 9.484, 7.253], [2.094, 9.938, 9.707], [2.584, 2.646, 5.543], [4.185, 0.449, 6.004], [9.515, 9.741, 5.066], [1.514, 5.567, 9.627], [2.039, 4.202, 7.569], [7.746, 1.691, 7.866], [0.165, 9.88, 12.22], [6.371, 1.012, 7.409], [2.584, 0.986, 9.294], [0.568, 9.525, 5.626], [6.147, 4.105, 12.523], [5.284, 5.017, 9.503], [1.525, 6.15, 11.139], [9.56, 9.828, 8.041], [6.543, 10.172, 9.999], [1.297, 8.131, 5.129], [8.64, 6.224, 9.836], [4.245, 0.787, 9.395], [8.597, 4.931, 5.429], [8.743, 8.261, 11.61], [7.564, 2.077, 9.466], [2.686, 4.1, 13.234], [0.085, 3.268, 6.041], [7.973, 5.891, 12.287], [5.744, 6.013, 10.736], [8.351, 9.051, 7.285], [9.152, 0.88, 7.871], [5.559, 10.349, 6.662], [3.834, 2.999, 12.668], [10.49, 6.19, 11.672], [2.138, 6.81, 7.305], [2.006, 2.076, 10.225], [9.712, 9.538, 9.622], [6.034, 1.703, 11.651], [0.956, 5.771, 16.518], [9.245, 4.48, 8.013], [2.243, 1.184, 7.695], [7.773, 6.522, 7.38], [8.99, 6.688, 11.34], [2.809, 9.041, 10.836], [9.147, 3.828, 6.505], [1.614, 5.299, 5.246], [5.142, 3.086, 11.719], [8.038, 7.598, 5.044], [1.598, 0.23, 5.293], [6.657, 4.666, 8.64], [1.607, 3.85, 6.051], [4.051, 5.562, 8.563], [10.165, 6.702, 6.409], [6.602, 9.758, 5.522], [7.127, 1.021, 10.645], [1.216, 6.734, 5.97], [6.689, 7.827, 18.166], [2.767, 9.688, 12.319], [5.056, 9.89, 9.399], [2.69, 1.112, 6.126], [6.332, 5.75, 12.262], [2.095, 7.618, 10.992], [9.438, 9.681, 11.212], [4.358, 8.818, 10.386], [1.424, 9.571, 13.291], [8.066, 5.465, 8.561], [4.832, 3.642, 10.239], [8.457, 0.505, 11.461], [8.619, 6.443, 6.007], [5.19, 9.317, 7.894], [2.451, 5.576, 8.317], [8.099, 9.102, 5.673], [5.543, 3.971, 22.139], [4.073, 7.471, 23.526], [2.778, 2.224, 23.902], [4.23, 7.225, 17.96], [5.22, 9.221, 23.952], [7.166, 5.764, 19.998], [1.762, 7.468, 18.38], [8.073, 3.972, 21.949], [4.298, 5.604, 19.918], [6.66, 5.721, 22.43], [1.409, 2.224, 22.427], [1.611, 2.271, 20.321], [6.097, 2.598, 15.729], [9.691, 7.183, 18.806], [1.41, 9.223, 22.424], [0.581, 5.732, 18.479], [10.471, 2.221, 23.953], [2.94, 0.529, 19.774], [6.536, 3.759, 18.345], [2.778, 9.226, 23.899], [2.777, 5.727, 23.9], [4.073, 0.471, 23.529], [7.902, 3.756, 19.723], [6.548, 5.808, 16.371], [3.13, 3.97, 19.891], [3.479, 2.143, 16.102], [9.713, 4.284, 18.906], [1.784, 3.964, 18.368], [4.969, 9.198, 17.825], [2.823, 7.473, 21.942], [8.976, 1.904, 19.161], [5.218, 5.72, 23.952], [3.383, 4.918, 14.482], [8.028, 5.724, 23.906], [4.11, 2.308, 19.559], [5.088, 2.315, 17.369], [0.293, 3.974, 22.14], [6.778, 9.244, 20.391], [0.294, 7.473, 22.139], [10.472, 9.223, 23.952], [9.324, 7.472, 23.532], [1.628, 9.183, 20.316], [4.323, 4.361, 17.252], [5.712, 5.736, 18.114], [9.034, 9.572, 19.243], [0.384, 9.032, 18.668], [4.072, 3.97, 23.53], [8.073, 0.473, 21.947], [0.715, 9.11, 16.716], [8.029, 2.224, 23.907], [8.075, 7.472, 21.948], [0.331, 2.418, 18.628], [1.674, 5.738, 20.285], [6.66, 2.223, 22.432], [4.1, 9.199, 19.693], [1.224, 0.49, 18.57], [2.403, 5.145, 12.017], [2.823, 0.473, 21.943], [5.545, 0.473, 22.14], [9.326, 0.471, 23.53], [0.294, 0.473, 22.136], [1.408, 5.724, 22.426], [3.175, 7.36, 19.811], [5.22, 2.222, 23.956], [6.661, 9.222, 22.429], [7.565, 0.474, 19.629], [5.547, 7.472, 22.139], [9.323, 3.972, 23.533], [8.029, 9.225, 23.905], [7.924, 7.716, 19.691], [2.82, 3.973, 21.945], [10.47, 5.723, 23.954], [4.695, 0.424, 13.979], [5.509, 4.598, 15.017], [10.309, 3.216, 10.428], [3.78, 9.153, 16.167], [1.409, 3.437, 13.899], [6.796, 2.19, 20.409], [6.355, 0.394, 18.039], [5.758, 6.42, 13.552], [2.134, 3.847, 16.073], [8.585, 7.304, 15.456], [2.103, 0.455, 16.388], [0.596, 2.25, 16.686], [3.823, 0.461, 17.948], [1.36, 8.136, 14.015], [2.183, 7.604, 15.972], [9.71, 1.866, 14.233]]}, "structure_after_r2SCAN": {"cell_angstrom": [10.5, 10.5, 29.0], "elements": "O O O O O O O O O Si O O Si Si O Si Si Si O O O O O O O Si O O O O O Si O O O O O O O O O O Si Si Si O Si O O O Si O O O Si Si O O Si Si Si O Si O Si Si O O Si O Si Si O Hf O O O O O O O Hf Hf O O O Hf Hf O Hf O O O Hf Hf O Hf O O O Hf O O O O O O Hf O O O O Hf O O Hf O Hf Hf O O O O Hf O Hf O O O O O Hf O Hf Hf O Hf Hf O Hf O Hf O O Rb Eu Rb O O O O O Eu Rb Eu O O O Eu Rb", "tags": "1001000100101011101011011101100011011110001100100000001011101111101100002221211212211121211222111111121212112122211111221221121112222212212221221111111111111111", "positions_angstrom": [[1.26, 0.398, 14.242], [7.977, 2.748, 6.671], [0.426, 9.484, 7.253], [2.022, 10.079, 9.772], [2.584, 2.646, 5.543], [4.185, 0.449, 6.004], [9.515, 9.741, 5.066], [1.474, 5.624, 9.593], [2.039, 4.202, 7.569], [7.746, 1.691, 7.866], [0.084, 9.887, 12.145], [6.371, 1.012, 7.409], [2.592, 1.074, 9.295], [0.568, 9.525, 5.626], [6.131, 4.073, 12.518], [5.283, 5.014, 9.505], [1.459, 6.221, 11.095], [9.56, 9.828, 8.041], [6.484, 10.15, 10.017], [1.297, 8.131, 5.129], [8.591, 6.214, 9.855], [4.236, 0.797, 9.372], [8.597, 4.931, 5.429], [8.63, 8.258, 11.602], [7.526, 2.059, 9.471], [2.538, 4.174, 13.176], [0.085, 3.268, 6.041], [7.937, 5.869, 12.324], [5.729, 5.999, 10.75], [8.351, 9.051, 7.285], [9.152, 0.88, 7.871], [5.559, 10.349, 6.662], [3.771, 3.11, 12.699], [10.434, 6.215, 11.653], [2.138, 6.81, 7.305], [2.105, 2.246, 10.182], [9.654, 9.515, 9.615], [5.936, 1.688, 11.653], [0.419, 5.846, 16.525], [9.245, 4.48, 8.013], [2.243, 1.184, 7.695], [7.773, 6.522, 7.38], [8.921, 6.686, 11.358], [2.717, 9.117, 10.858], [9.147, 3.828, 6.505], [1.614, 5.299, 5.246], [5.076, 3.097, 11.726], [8.038, 7.598, 5.044], [1.598, 0.23, 5.293], [6.657, 4.666, 8.64], [1.607, 3.85, 6.051], [4.051, 5.562, 8.563], [10.165, 6.702, 6.409], [6.602, 9.758, 5.522], [7.04, 1.018, 10.648], [1.216, 6.734, 5.97], [6.139, 7.905, 18.229], [2.681, 9.725, 12.36], [5.006, 9.879, 9.397], [2.69, 1.112, 6.126], [6.295, 5.719, 12.284], [1.956, 7.715, 10.953], [9.332, 9.669, 11.192], [4.251, 8.842, 10.378], [1.287, 9.638, 13.27], [8.066, 5.465, 8.561], [4.818, 3.638, 10.233], [8.37, 0.498, 11.466], [8.619, 6.443, 6.007], [5.19, 9.317, 7.894], [2.451, 5.576, 8.317], [8.099, 9.102, 5.673], [4.95, 4.045, 22.143], [3.481, 7.546, 23.53], [2.185, 2.299, 23.905], [3.692, 7.312, 18.007], [4.627, 9.296, 23.956], [6.627, 5.845, 20.016], [1.213, 7.527, 18.417], [7.48, 4.047, 21.953], [3.715, 5.666, 19.932], [6.067, 5.796, 22.434], [0.816, 2.299, 22.43], [1.01, 2.362, 20.323], [5.722, 2.58, 15.889], [9.146, 7.258, 18.803], [0.818, 9.298, 22.428], [0.024, 5.8, 18.474], [9.879, 2.296, 23.957], [2.355, 0.607, 19.806], [5.962, 3.838, 18.434], [2.186, 9.3, 23.903], [2.184, 5.802, 23.904], [3.481, 0.546, 23.533], [7.37, 3.828, 19.755], [6.179, 5.859, 16.509], [2.534, 4.05, 19.927], [3.079, 2.222, 16.141], [9.173, 4.354, 18.911], [1.248, 4.05, 18.359], [4.477, 9.292, 17.947], [2.231, 7.548, 21.946], [8.438, 1.991, 19.159], [4.626, 5.795, 23.956], [3.09, 5.016, 14.472], [7.435, 5.798, 23.91], [3.52, 2.4, 19.621], [4.622, 2.375, 17.467], [-0.3, 4.048, 22.144], [6.225, 9.325, 20.402], [-0.298, 7.548, 22.143], [9.879, 9.297, 23.956], [8.732, 7.547, 23.536], [1.019, 9.257, 20.33], [3.865, 4.476, 17.209], [5.186, 5.822, 18.165], [8.499, 9.629, 19.276], [-0.162, 9.094, 18.66], [3.48, 4.045, 23.534], [7.481, 0.547, 21.951], [0.24, 9.151, 16.717], [7.437, 2.299, 23.911], [7.482, 7.546, 21.952], [-0.212, 2.505, 18.596], [1.086, 5.8, 20.301], [6.068, 2.298, 22.436], [3.498, 9.264, 19.758], [0.666, 0.567, 18.583], [2.376, 5.234, 11.951], [2.23, 0.548, 21.947], [4.953, 0.548, 22.144], [8.733, 0.546, 23.534], [-0.298, 0.547, 22.14], [0.816, 5.799, 22.43], [2.607, 7.423, 19.845], [4.627, 2.296, 23.96], [6.069, 9.297, 22.433], [7.068, 0.552, 19.69], [4.955, 7.546, 22.143], [8.731, 4.047, 23.537], [7.436, 9.3, 23.909], [7.395, 7.799, 19.721], [2.228, 4.048, 21.949], [9.878, 5.798, 23.958], [4.475, 0.526, 14.119], [5.224, 4.608, 15.079], [10.336, 3.2, 10.532], [3.425, 9.273, 16.236], [1.2, 3.49, 13.698], [6.265, 2.26, 20.426], [5.844, 0.474, 18.108], [5.682, 6.396, 13.553], [1.707, 3.951, 16.026], [8.235, 7.318, 15.471], [1.65, 0.527, 16.399], [0.105, 2.341, 16.656], [3.312, 0.544, 18.047], [1.186, 8.224, 14.015], [1.837, 7.634, 16.047], [9.433, 1.956, 14.099]]}, "run_times": ["melt and quench of 2 cells with the learned potential PET-MAD, 64 runs (160 atoms): 1,997 to 6,272 s each on 4 vCPUs (AMD EPYC, Intel Xeon).", "r²SCAN relaxation in VASP, 124 runs (160 atoms): 859 to 5,820 s each on 16 vCPUs (AMD EPYC, Intel Xeon).", "HSE06 single point in VASP, 4 runs (160 atoms): 1,174 to 1,704 s each on 16 vCPUs (AMD EPYC).", "r²SCAN relaxation in VASP, with no result as it passed its time limit: 24,004 s on 16 vCPUs (AMD EPYC)."]}